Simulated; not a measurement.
{"formula": "Cs3LaY2Se6", "space_group": "C2/m", "property": "refractive index and optical absorption", "method": {"name": "r²SCAN+rVV10 by independent particles, moved to HSE06's gap, without excitons, local fields, phonons or spin–orbit coupling", "program": "dft", "known_error": "In our tests on 54 crystals with direct gaps over 1.2 eV, it missed the refractive index measured below the gap by 3% on average, while Abbe numbers were about a quarter too high, and absorption near the edge was often only half the measured."}, "notes": ["r²SCAN+rVV10 misplaces the f levels of La, so the transitions from or to them are unreliable.", "The onsets share the error of HSE06's gap. In our tests on 150 semiconductors to which it gave 1 to 4 eV, HSE06 missed the measured gap by 0.3 eV on average, and was up to about 1 eV too narrow in ionic ones.", "Coordinates of k are in the reciprocal axes of the conventional cell.", "The remaining notes are on the crystal's structure and ground state.", "The gap in r²SCAN+rVV10 is typically 20 to 30% too narrow, by our tests."], "structure": {"cell": {"a": 7.439, "b": 12.883, "c": 8.681, "beta": 106.61}, "sites": [["Cs", "2a", 0, 0, 0], ["Cs", "4g", 0, 0.3361, 0], ["La", "2d", 0, 0.5, 0.5], ["Y", "4h", 0, 0.1669, 0.5], ["Se", "4i", 0.2175, 0, 0.6881], ["Se", "8j", 0.2358, 0.3274, 0.6894]], "relaxed_in": "r²SCAN+rVV10", "starting_structure": "a calculated one from the Alexandria database"}, "values": {"refractive_index_at_long_wavelengths": 2.25, "electronic_permittivity": 5.08, "refractive_index_at_589_nm": 2.39, "refractive_index_at_589_nm_by_polarisation": {"perpendicular to the ab plane": 2.33, "along b": 2.42, "along a": 2.42}, "birefringence_at_long_wavelengths": 0.07, "birefringence_at_589_nm": 0.097, "abbe_number": 11, "onset_of_direct_absorption_at_1_per_μm_eV": 3.27, "onset_above_band_gap_eV": 0.54, "onset_of_direct_absorption_at_10_per_μm_eV": 3.41, "direct_absorption_at_589_nm_per_μm": 0, "efficiency_of_an_ideal_solar_cell_0.5_μm_thick_by_direct_absorption_percent": 2.2}, "ground_state": {"method": "r²SCAN+rVV10", "program": "dft", "energy_above_hull_meV_per_atom": 5, "magnetic_order": "none"}, "notes_on_the_results": {"notes": ["Every transition is moved up by 0.51 eV, which makes the least direct gap 3.08 eV, as in HSE06. The band gap in HSE06 is 2.73 eV, and without phonons nothing is absorbed between the two.", "The transition across r²SCAN+rVV10's least direct gap, at a point near k = (0.5, 0.39, −0.5), is weak: its Kane energy 2|p|²/m is 0.04 eV, as a mean over polarisations. The first transition at that point whose mean Kane energy is 1 eV or more lies 0.25 eV higher.", "The polarisations' onsets lie close together: their spread, from where one reaches 1 per μm to where all do, is 0.02 eV.", "Up to 10 eV, the mean ε₂, smoothed by 0.1 eV, has peaks of 6.0 at 4.1 eV and 8.5 at 7.0 eV.", "Sunlight (AM1.5G) offers 3.7 mA/cm² above the band gap of 2.73 eV, of which a film 500 nm thick on a mirror, with no reflection at its front, absorbs 1.0 by direct transitions. With only the radiative loss of a perfect absorber with that gap, a film's efficiency would be 2.2%. With so indirect a gap a real film also absorbs with a phonon's help, as silicon does, and could be far more efficient.", "Spin–orbit coupling, which is left out, narrows the band gap by 0.15 eV, but hardly changes the least direct one."]}, "run_times": {"this_property": ["HSE06 single point with band energies (12 atoms, 3×3×3 k-mesh, bands at 7 k-points): 18 s on 16 vCPUs (AMD EPYC).", "r²SCAN+rVV10 single point with independent-particle optics (12 atoms, 48 k-points, 169 bands, k·p interpolation between the k-points): 3.1 min on 4 vCPUs (Intel Xeon).", "r²SCAN+rVV10 single point with independent-particle optics (12 atoms, 48 k-points, 1 k-point for the optics, 51 empty bands): 41 s on 4 vCPUs (AMD EPYC).", "Together these used 20 vCPU-minutes."]}}